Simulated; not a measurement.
{"formula": "C12H14AgF6N6P", "space_group": "C2/c", "property": "refractive index and optical absorption", "method": {"name": "r²SCAN+rVV10 by independent particles, moved to HSE06's gap, without excitons, local fields, phonons or spin–orbit coupling", "program": "dft", "known_error": "In our tests on 54 crystals with direct gaps over 1.2 eV, it missed the refractive index measured below the gap by 3% on average, while Abbe numbers were about a quarter too high, and absorption near the edge was often only half the measured."}, "notes": ["Local fields would lower the index and the absorption most for light polarised perpendicular to its chains.", "The onsets share the error of HSE06's gap. In our tests on 80 compounds of Cu or Ag, HSE06 missed the measured gap by 0.35 eV on average, and was usually too narrow.", "Coordinates of k are in the reciprocal axes of the conventional cell.", "The remaining notes are on the crystal's structure and ground state.", "r²SCAN+rVV10 puts Cu's and Ag's filled d levels too high, so such a compound's gap is typically 0.6 to 1.1 eV too narrow, and can close."], "structure": {"cell": {"a": 15.405, "b": 6.418, "c": 15.743, "beta": 106.89}, "sites": [["Ag", "4c", 0.25, 0.25, 0], ["C", "8f", 0.0322, 0.0575, 0.4277], ["C", "8f", 0.0562, 0.1459, 0.0621], ["C", "8f", 0.1524, 0.1563, 0.5619], ["C", "8f", 0.1632, 0.3513, 0.5248], ["C", "8f", 0.2227, 0.0644, 0.3485], ["C", "8f", 0.2363, 0.2546, 0.3125], ["P", "4e", 0, 0.5687, 0.25], ["N", "8f", 0.0949, 0.0073, 0.5143], ["N", "8f", 0.2028, 0.1074, 0.6444], ["N", "8f", 0.2256, 0.4856, 0.5696], ["H", "8f", 0.0174, 0.0873, 0.8901], ["H", "8f", 0.0438, 0.2899, 0.0232], ["H", "8f", 0.063, 0.1622, 0.3906], ["H", "8f", 0.1041, 0.1779, 0.1264], ["H", "8f", 0.1227, 0.3998, 0.4596], ["H", "8f", 0.1722, 0.0467, 0.8131], ["H", "8f", 0.1955, 0.2975, 0.2463], ["F", "4e", 0, 0.317, 0.25], ["F", "4e", 0, 0.8202, 0.25], ["F", "8f", 0.0559, 0.4323, 0.6774], ["F", "8f", 0.0947, 0.4298, 0.8298]], "relaxed_in": "r²SCAN+rVV10", "starting_structure": "a measured one from the Crystallography Open Database"}, "values": {"refractive_index_at_long_wavelengths": 1.75, "electronic_permittivity": 3.06, "refractive_index_at_589_nm": 1.81, "refractive_index_at_589_nm_by_polarisation": {"at 33° from a": 1.62, "along b": 1.84, "at 50° from c": 1.96}, "birefringence_at_long_wavelengths": 0.275, "birefringence_at_589_nm": 0.34, "abbe_number": 13, "onset_of_direct_absorption_at_1_per_μm_eV": 3.11, "onset_above_band_gap_eV": 0.06, "onset_of_direct_absorption_at_10_per_μm_eV": 3.36, "direct_absorption_at_589_nm_per_μm": 0, "efficiency_of_an_ideal_solar_cell_0.5_μm_thick_by_direct_absorption_percent": 3.2}, "ground_state": {"method": "r²SCAN+rVV10", "program": "dft", "energy_above_hull_meV_per_atom": 222, "magnetic_order": "none"}, "notes_on_the_results": {"notes": ["Every transition is moved up by 0.92 eV, which makes the least direct gap 3.11 eV, as in HSE06. The band gap in HSE06 is 3.05 eV, and without phonons nothing is absorbed between the two.", "The transition across r²SCAN+rVV10's least direct gap, at the zone-boundary point k = (0.5, 0.5, −0.5), is weak: its Kane energy 2|p|²/m is 0.20 eV, as a mean over polarisations. That is summed over the 2 transitions within about 0.03 eV of the lowest. The first transition at that point whose mean Kane energy is 1 eV or more lies 1.52 eV higher.", "Some polarisation reaches 1 per μm at 3.11 eV, and at 3.25 eV all of them do, a spread of 0.14 eV. The first polarisation lies nearly perpendicular to the ab plane and the last at 3° from a, 90° apart.", "Up to 10 eV, the mean ε₂, smoothed by 0.1 eV, has 5 peaks, of which the lowest in energy and the most prominent are 1.4 at 3.5 eV, 2.8 at 4.6 eV, 2.5 at 5.9 eV and 1.9 at 9.3 eV.", "Sunlight (AM1.5G) offers 1.6 mA/cm² above the band gap of 3.05 eV, of which a film 500 nm thick on a mirror, with no reflection at its front, absorbs 1.3 by direct transitions. With only the radiative loss of a perfect absorber with that gap, a film's efficiency would be 3.2%.", "The remaining notes are on the crystal's structure and ground state.", "Its volume ends 5% smaller than in the measured structure from which it began. The calculation leaves out thermal and zero-point expansion."]}, "run_times": {"this_property": ["HSE06 single point with band energies (80 atoms, 15 k-points, bands at 5 k-points): 43 s on 32 vCPUs (AMD EPYC).", "r²SCAN+rVV10 single point with independent-particle optics (80 atoms, 30 k-points, 343 bands, k·p interpolation between the k-points): 69 s on 16 vCPUs (AMD EPYC).", "r²SCAN+rVV10 single point with independent-particle optics (80 atoms, 30 k-points, 1 k-point for the optics, 102 empty bands): 51 s on 16 vCPUs (Intel Xeon).", "Together these used 55 vCPU-minutes."]}}